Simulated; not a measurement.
{"molecule": "TiCl3(OSiMe3)", "what": "The cross section and rate for the ionisation of trichloro(trimethylsiloxo)titanium by electrons, with its polarisability, in the gas", "formula": "C3H9Cl3OSiTi", "ligands": {"OSiMe3": "trimethylsiloxo"}, "about": "Each species is calculated as one molecule in vacuum, in its lowest form found. Molecules are chosen to fill series, and some have never been made.", "series": ["The ions of MCl3(OSiMe3), in the gas", "The ions of TiCl3X, in the gas"], "method": {"structure": "The lowest form found of the neutral, a singlet, from starts that the learned potential OrbMol-v2 proposed. It was relaxed in ωB97X-D3(BJ), in PySCF.", "cross_section": "The binary-encounter-Bethe (BEB) model of Kim and Rudd (Phys. Rev. A 50, 3954), a formula with no fitted constant, on the binding and kinetic energies of Hartree–Fock orbitals from PySCF 2.15.1. Those are in def2-TZVP. The level with the largest share (95%) of the orbital that ωB97X-D3(BJ)'s ion lacks is moved to ωB97M-V's vertical ionisation energy, as is any that lies above that, and the others keep Hartree–Fock's energies, which are often too deep. The rates depend strongly on those levels, so they're rougher than the peak. It's the total over all the ions that a collision gives, but leaves out excitation followed by autoionisation. Orbitals of like energies are listed together. Atoms beyond Ne have that basis uncontracted, and SBKJC core potentials, after Huo and Kim (Chem. Phys. Lett. 319, 576). Ionisation from those cores is left out.", "on_G₀W₀'s_levels": "The same sum, on ωB97X-D3(BJ)'s orbitals in that basis, with their binding energies from PySCF's G₀W₀ (density-fitted, by analytic continuation), and with no level moved. Each estimates a band of the photoelectron spectrum, without spin–orbit coupling, though beyond about 20 eV a real band often breaks up into satellites. Levels that DFT puts deeper than 40 eV only keep DFT's energies, and are marked so. A level's make-up is Löwdin's, in the free atoms' orbitals.", "dipole_and_polarisability": "ωB97M-V without its VV10 term, in PySCF, with all electrons in x2c-TZVPPall and diffuse functions. The polarisability is the electronic part alone, from the dipole in small static fields."}, "checks_against_measurements": ["On 1 measured peak cross section of a transition metal's compound, BEB on Hartree–Fock's levels is off by 0.30 Å² (2.0%), but that is too few to judge. BEB on G₀W₀'s levels is off by 9.7%.", "The rates, and the cross sections away from the peak, aren't checked.", "On 23 measured first photoelectron bands of transition metals' compounds (mostly closed shells), G₀W₀ is off by a mean of 0.25 eV (2.6%) and at most 0.7 eV, which passes the limit of 5% that was set beforehand. Their deeper levels aren't checked.", "On 16 measured polarisabilities (of hydrides, halides, three metallocenes and OsO4), ωB97M-V is off by a mean of 0.31 Å³ (3.6%), which passes the limit of 6% that was set beforehand, as do its trends. It had no case like this one, so this counts as unchecked."], "vertical_ionisation_energy_eV": {"ωB97M-V": 10.77, "PBE0-D3(BJ)": 10.31, "r²SCAN-D4": 9.95, "B2GP-PLYP-D3(BJ)": 10.77}, "Hartree–Fock_orbitals_[binding_eV,kinetic_eV,electrons]": [[12.1, 32.6, 4, "moved to the ionisation energy"], [12.4, 24.1, 2], [12.8, 24.8, 4], [13.6, 23.3, 6], [14.3, 32.0, 4], [14.8, 27.6, 4], [14.9, 32.6, 6], [15.5, 28.0, 4], [16.2, 26.0, 2], [16.4, 41.5, 4], [19.3, 48.1, 2], [25.6, 33.0, 4], [26.7, 29.7, 2], [29.5, 16.1, 6], [36.0, 76.3, 2], [54.6, 66.3, 6], [85.0, 37.7, 2], [305.2, 435.9, 6], [560.2, 794.4, 2]], "BEB_cross_section_Å²": {"12 eV": 0.271, "15 eV": 1.97, "20 eV": 7.72, "30 eV": 15.8, "50 eV": 22.6, "70 eV": 24.1, "100 eV": 23.5, "200 eV": 18.7, "500 eV": 11.0, "1000 eV": 6.65}, "its_peak": {"eV": 76, "Å²": 24.1}, "BEB_rate_coefficient_for_Maxwellian_electrons_m³_per_s": {"kT = 2 eV": {"value": 3e-16, "with_the_methods'_highest_and_lowest_ionisation_energies": [3e-16, 4e-16]}, "kT = 3 eV": {"value": 3.2e-15, "with_the_methods'_highest_and_lowest_ionisation_energies": [3.2e-15, 3.8e-15]}, "kT = 5 eV": {"value": 2.6e-14, "with_the_methods'_highest_and_lowest_ionisation_energies": [2.6e-14, 2.8e-14]}, "kT = 10 eV": {"value": 1.5e-13, "with_the_methods'_highest_and_lowest_ionisation_energies": [1.5e-13, 1.6e-13]}}, "on_G₀W₀'s_levels": {"G₀W₀_levels_[binding_eV,kinetic_eV,electrons,make-up]": [[11.2, 35.1, 4, "50% C 2p"], [11.4, 24.5, 2, "99% Cl 3p"], [11.8, 25.6, 4, "74% Cl 3p"], [12.5, 24.8, 6, "86% Cl 3p"], [13.0, 35.0, 4, "76% Cl 3p"], [13.4, 27.1, 2, "77% Cl 3p"], [13.6, 38.8, 4, "32% C 2p, 24% O 2p"], [13.9, 38.2, 2, "46% C 2p, 23% H 1s"], [14.0, 27.9, 2, "56% C 2p, 37% H 1s"], [14.5, 29.9, 4, "52% C 2p, 30% H 1s"], [14.9, 34.3, 4, "36% C 2p, 28% O 2p"], [15.2, 28.5, 2, "52% C 2p, 21% H 1s"], [17.1, 46.2, 2, "48% O 2p"], [22.6, 33.9, 4, "52% C 2s, 36% H 1s"], [23.4, 30.4, 2, "48% C 2s, 32% H 1s"], [24.4, 16.3, 6, "91% Cl 3s"], [29.9, 76.7, 2, "76% O 2s"], [46.7, 65.1, 6, "97% Ti 3p", "DFT's"], [71.9, 37.0, 2, "97% Ti 3s", "DFT's"], [279.3, 435.5, 6, "99% C 1s", "DFT's"], [523.9, 793.8, 2, "100% O 1s", "DFT's"]], "BEB_cross_section_Å²": {"12 eV": 0.25, "15 eV": 3.19, "20 eV": 9.88, "30 eV": 18.9, "50 eV": 26.0, "70 eV": 27.4, "100 eV": 26.6, "200 eV": 20.9, "500 eV": 12.2, "1000 eV": 7.34}, "its_peak": {"eV": 72, "Å²": 27.4}, "BEB_rate_coefficient_for_Maxwellian_electrons_m³_per_s": {"kT = 2 eV": 4.2e-16, "kT = 3 eV": 4.4e-15, "kT = 5 eV": 3.3e-14, "kT = 10 eV": 1.9e-13}, "agreement": "Its first level, at 11.15 eV, is 4% above ωB97M-V's vertical ionisation energy without its spin–orbit shift. Its peak is 14% above that on Hartree–Fock's levels, and its rate at kT = 3 eV is 35% above theirs."}, "in_ωB97M-V": {"dipole_moment_D": 3.62, "mean_polarisability_Å³": 21.3}, "atoms_in_ωB97X-D3(BJ)_Å": "Ti 0.000 0.000 0.000; Cl 1.722 -0.940 0.968; Cl -0.128 2.123 0.495; Cl 0.138 -0.303 -2.161; C -1.095 -3.543 -0.218; Si -1.976 -2.377 0.932; C -3.808 -2.339 0.632; C -1.549 -2.694 2.711; O -1.401 -0.822 0.575; H -1.440 -4.577 -0.061; H -0.008 -3.518 -0.046; H -1.282 -3.276 -1.270; H -4.255 -3.323 0.850; H -4.297 -1.591 1.275; H -4.030 -2.090 -0.417; H -0.462 -2.622 2.868; H -1.872 -3.703 3.014; H -2.042 -1.964 3.372", "run_times": ["ωB97X-D3(BJ) relaxations of a neutral species, with its vibrations, and its single points in four functionals and with spin–orbit coupling, and its ions at that structure, its Hartree–Fock orbitals and its dipole in small fields, in PySCF (18 atoms): 1,844 s on 8 vCPUs (AMD EPYC).", "ωB97X-D3(BJ) single points of a neutral and its cation, with the neutral's Hartree–Fock orbitals and G0W0 levels, in PySCF (18 atoms): 317 s on 8 vCPUs (Intel Xeon)."]}